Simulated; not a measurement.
{"formula": "CaMg2SnCl8", "space_group": "P2/m", "property": "spin–orbit splittings at the band edges", "method": {"name": "r²SCAN with spin–orbit coupling", "program": "dft", "known_error": "In our tests on 11 semiconductors with no atom heavier than tellurium, r²SCAN's split-off energies were typically 5% under the measured ones (in Carrier and Wei, arXiv:cond-mat/0403409), while its gaps are usually too narrow, and its spin splittings have had only one test against measurement (Sakano et al., arXiv:1205.3005)."}, "notes": ["The bands, and so the gap, were made self-consistent with spin–orbit coupling, with no atom moved.", "The crystal has an inversion, which with time reversal keeps every level twofold, so no band's spins are split.", "Coordinates of k are in the reciprocal axes of the conventional cell.", "The remaining notes are on the crystal's structure and ground state.", "The gap of a halide in r²SCAN+rVV10 is typically 25 to 35% too narrow, by our tests."], "values": {"r²SCAN_gap_without_the_coupling_eV": 3.81, "r²SCAN_gap_with_the_coupling_eV": 3.71, "valence_top_at": "zone-boundary point k = (0.5, 0.5, 0)", "conduction_bottom_at": "near k = (0.39, 0, −0.11)", "valence_spin_splitting_meV": 0, "valence_spin_splitting_coefficient_α_eV_Å": 0, "conduction_spin_splitting_meV": 0, "conduction_spin_splitting_coefficient_α_eV_Å": 0}, "structure": {"cell": {"a": 6.029, "b": 7.796, "c": 6.343, "beta": 90.34}, "sites": [["Ca", "1a", 0, 0, 0], ["Mg", "2l", 0.5, 0.2468, 0.5], ["Sn", "1b", 0, 0.5, 0], ["Cl", "2m", 0.2741, 0, 0.6515], ["Cl", "2n", 0.2786, 0.5, 0.6413], ["Cl", "4o", 0.2624, 0.2411, 0.1768]], "relaxed_in": "r²SCAN+rVV10", "starting_structure": "a calculated one from the Alexandria database"}, "ground_state": {"method": "r²SCAN+rVV10", "program": "dft", "energy_above_hull_meV_per_atom": 55, "magnetic_order": "none"}, "notes_on_the_results": {"notes": ["Without the coupling, neither edge is a threefold level that lies clear of the other bands, so no split-off energy is given."]}, "run_times": {"this_property": ["r²SCAN single point, 2 runs (12 atoms): 17 s (36 k-points) and 25 s (120 k-points) on 4 vCPUs (Intel Xeon).", "r²SCAN single point with band energies (12 atoms, 36 k-points, bands at 99 k-points): 14 s on 16 vCPUs (Intel Xeon).", "r²SCAN single point with band energies, 2 runs (12 atoms, 36 k-points): 12 s (bands at 10 k-points) and 19 s (bands at 32 k-points) on 4 vCPUs (Intel Xeon).", "r²SCAN+SOC single point with band energies (12 atoms, 36 k-points, with a search for the band edges over many further k-points): 31 s on 16 vCPUs (Intel Xeon).", "Together these used 17 vCPU-minutes."]}}